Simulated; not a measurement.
{"material": "amorphous Si₅₇H₄₃ at 1.706 g/cm³", "family": "covalent amorphous films", "design": {"base": "Si", "second": "H", "second_percent": 43, "third": null, "third_percent": 0, "fourth": null, "fourth_percent": 0, "packing": 82}, "nominal_atomic_percent": {"H": 43.0, "Si": 57.0}, "method": "One cell of this glass, which learned potentials quenched from the melt and DFT then relaxed. One cell's values scatter about the glass's. Springs hindered gas molecules from forming while it was hot, and where there is Si they also hinder any O from bonding to C or H. The density is an input. So fast a quench leaves far more dangling bonds than a real film has, and the composition may really crystallise or unmix. VASP then calculated the cells in r²SCAN+rVV10 at one k-point, without spin. A learned potential proposes how the ions follow a strain or a field, and directions in which it slides are pinned. That can leave one cell's modulus a fifth too high. The moduli are Voigt's averages, an upper bound. Neighbours are counted within 0.4 Å of the sum of their covalent radii but not across four-membered rings, and their means are over the atoms other than hydrogen. The mean bond length averages each kind of bond's median, and leaves out bonds to hydrogen. The formation energy is from the elements' crystals and molecules, with no correction. The electrons' responses are plain r²SCAN's. The spectrum is of independent electrons on a finer mesh, with the empty bands raised by HSE06's shift. The index is at 633 nm, from ε∞ in a finite field, with that spectrum's dispersion.", "check_against_measurements": {"summary": "Against measurements on deposited films, at their measured densities, this method's mean error, and its root-mean-square error in a change, were: Young's modulus 15% high and 31% (9 cases, and 4 with no value); index 31% high and 76% (10 cases, and 7 with no value); dielectric constant κ 4% low and 23% (13 cases, and 1 with no value). Over amorphous materials of all sorts, they were 1% high and 2% for 50 bond lengths, and 1% high and 13% for 53 coordination numbers. The index did no better than predicting no change. No formation energy or thermal conductivity was compared.", "properties": {"Young's modulus": {"bar": "missed, with an error in a change of 31%, against a bar of 22% and 143% for predicting no change", "least_change_taken_as_resolved": "37%"}, "dielectric constant κ": {"bar": "missed, with an error in a change of 23%, against a bar of 15% and 40% for predicting no change", "least_change_taken_as_resolved": "27%"}, "mean bond length": {"bar": "missed, with an error in a change of 2.7% among films, against a bar of 2% and 22% for predicting no change", "least_change_taken_as_resolved": "4%"}, "mean coordination number": {"bar": "missed, with an error in a change of 13% (15% among films), against a bar of 10% and 69% for predicting no change", "least_change_taken_as_resolved": "17%"}}, "failed": {"refractive index": "an error in a change of 76%, against a bar of 3.5% and 18% for predicting no change"}}, "atoms_in_the_cell": {"H": 62, "Si": 82}, "density_g_per_cm3": 1.706, "youngs_modulus_gpa": 43.786, "mean_coordination": 3.988, "mean_bond_length_angstrom": 2.351, "formation_energy_ev_per_atom": 0.16, "pressure_gpa": -0.24, "static_dielectric_constant": 8.398, "refractive_index": 2.943, "bulk_modulus_gpa": 24.279, "shear_modulus_gpa": 18.253, "electronic_dielectric_constant": 7.227, "hse06_gap_between_levels_at_gamma_ev": 0.902, "failures": [], "structure_from_the_learned_potential": {"cubic_cell_side_angstrom": 13.205, "positions_angstrom": {"H": [[2.91, 6.924, 13.077], [7.12, 12.239, 2.668], [2.165, 6.117, 7.45], [3.278, 6.791, 4.297], [1.316, 12.256, 8.99], [4.369, 5.427, 3.055], [2.266, 7.46, 9.971], [0.81, 9.289, 10.433], [7.055, 4.948, 0.025], [4.922, 5.03, 5.111], [3.047, 10.723, 8.211], [9.724, 7.138, 5.089], [1.561, 10.733, 4.781], [11.745, 0.727, 6.275], [9.043, 10.263, 4.728], [3.189, 8.725, 6.921], [3.05, 9.361, 11.848], [5.642, 10.962, 10.987], [6.85, 6.23, 2.288], [1.588, 1.028, 6.007], [4.96, 10.479, 5.763], [1.688, 10.818, 2.497], [5.573, 2.514, 0.504], [4.269, 5.265, 11.549], [5.214, 4.805, 0.943], [2.97, 0.746, 4.359], [10.677, 9.747, 8.291], [11.191, 9.752, 4.716], [11.899, 11.409, 7.3], [7.598, 11.953, 0.537], [4.441, 7.657, 2.371], [0.998, 1.194, 3.009], [3.701, 9.146, 4.066], [3.689, 0.776, 2.074], [6.896, 10.873, 8.846], [2.696, 0.21, 7.598], [4.222, 12.115, 3.503], [0.281, 10.699, 0.572], [6.225, 5.937, 7.679], [9.788, 8.539, 9.789], [6.293, 12.785, 8.259], [0.488, 11.989, 6.469], [8.06, 9.988, 10.649], [3.125, 3.164, 12.053], [10.921, 3.466, 4.967], [2.42, 5.155, 1.389], [3.403, 11.58, 12.691], [7.157, 9.746, 1.052], [0.994, 11.515, 11.278], [12.074, 10.018, 11.813], [4.498, 9.704, 0.533], [12.395, 11.601, 2.891], [3.346, 0.886, 11.187], [1.804, 8.276, 5.015], [0.92, 0.934, 0.898], [5.343, 12.247, 1.32], [4.023, 9.097, 9.602], [3.928, 3.245, 2.239], [8.114, 8.942, 8.242], [8.708, 6.784, 9.028], [7.86, 3.509, 7.929], [5.763, 8.223, 10.962]], "Si": [[0.219, 3.111, 7.955], [1.397, 10.016, 1.28], [11.542, 12.911, 9.909], [7.604, 0.272, 8.424], [6.262, 9.799, 6.008], [11.642, 7.459, 1.61], [7.704, 7.265, 2.95], [8.078, 4.401, 5.062], [0.734, 2.237, 5.894], [5.82, 2.699, 10.201], [10.167, 12.513, 11.772], [10.682, 10.257, 12.3], [9.383, 6.099, 4.065], [3.243, 5.125, 7.74], [11.966, 5.868, 10.894], [5.282, 8.327, 9.558], [12.968, 1.25, 0.009], [2.399, 3.237, 8.84], [11.076, 8.256, 7.537], [8.236, 8.737, 1.241], [4.08, 0.387, 3.448], [11.926, 3.446, 2.515], [4.255, 7.791, 3.835], [10.424, 9.591, 1.392], [5.133, 2.153, 6.473], [5.958, 12.388, 11.289], [4.511, 0.767, 10.26], [8.557, 7.44, 12.493], [8.023, 11.136, 5.383], [5.048, 6.14, 8.786], [6.854, 3.388, 3.364], [3.949, 4.117, 5.768], [11.531, 5.622, 3.305], [0.791, 10.601, 6.046], [3.247, 10.155, 13.081], [1.847, 3.967, 4.684], [12.331, 3.479, 0.257], [0.621, 12.536, 10.268], [4.958, 4.31, 2.306], [10.058, 4.176, 0.144], [0.102, 5.588, 5.014], [12.043, 2.08, 9.602], [1.79, 6.223, 0.567], [9.851, 3.149, 5.973], [0.584, 7.743, 4.36], [6.025, 1.354, 4.365], [7.322, 6.18, 6.338], [10.776, 11.441, 8.259], [9.895, 0.11, 3.755], [7.651, 2.039, 11.429], [0.469, 2.437, 3.623], [10.291, 0.804, 5.944], [10.654, 6.437, 12.885], [0.513, 4.951, 12.196], [8.108, 13.105, 10.7], [8.453, 3.02, 1.644], [12.228, 9.097, 5.562], [11.01, 11.722, 2.346], [0.71, 7.859, 1.93], [10.994, 0.184, 0.615], [3.615, 1.251, 8.127], [5.465, 4.955, 10.711], [12.649, 5.259, 7.302], [6.372, 7.769, 4.849], [0.558, 1.486, 11.086], [9.17, 9.074, 11.017], [7.619, 12.866, 3.921], [9.225, 6.693, 7.632], [2.234, 9.627, 7.623], [6.353, 12.743, 0.357], [10.429, 4.676, 7.662], [9.067, 12.376, 7.049], [6.892, 1.823, 0.385], [10.758, 4.045, 9.889], [9.002, 3.87, 11.338], [6.803, 2.47, 8.096], [10.274, 1.774, 2.228], [1.952, 3.348, 11.155], [1.255, 8.364, 9.357], [7.404, 5.494, 11.886], [6.751, 9.531, 8.249], [12.605, 7.048, 8.875]]}}, "structure_relaxed_by_dft": {"cubic_cell_side_angstrom": 13.205, "positions_angstrom": {"H": [[2.953, 6.844, 0.004], [7.203, 12.18, 2.75], [2.194, 6.133, 7.432], [3.322, 6.809, 4.466], [1.328, 12.35, 8.983], [4.373, 5.444, 3.041], [2.153, 7.587, 9.949], [0.619, 9.374, 10.413], [7.053, 4.935, 13.185], [5.007, 5.027, 5.114], [2.875, 10.828, 8.126], [9.64, 7.111, 5.137], [1.18, 10.946, 4.83], [11.893, 0.831, 6.231], [9.11, 10.284, 4.679], [2.917, 8.832, 6.824], [2.93, 9.374, 11.766], [5.653, 10.969, 10.944], [6.835, 6.222, 2.305], [1.631, 1.046, 6.01], [5.097, 10.541, 5.766], [1.782, 10.792, 2.516], [5.585, 2.479, 0.461], [4.294, 5.321, 11.35], [5.222, 4.798, 0.91], [2.989, 0.714, 4.316], [10.236, 9.38, 7.967], [11.042, 9.53, 4.553], [11.895, 10.794, 8.123], [7.72, 11.964, 0.505], [4.354, 7.693, 2.445], [0.959, 1.183, 3.05], [3.735, 9.196, 4.202], [3.772, 0.755, 2.032], [7.037, 10.862, 8.869], [2.725, 0.237, 7.583], [4.285, 12.08, 3.479], [0.282, 10.764, 0.639], [6.249, 5.891, 7.6], [9.827, 8.357, 9.83], [6.422, 12.747, 8.11], [13.113, 11.977, 6.588], [8.073, 9.971, 10.594], [3.193, 3.298, 12.104], [10.941, 3.448, 4.937], [2.256, 5.089, 1.488], [3.425, 11.559, 12.668], [7.103, 9.735, 1.09], [0.989, 11.564, 11.251], [12.12, 10.024, 11.863], [4.463, 9.593, 0.418], [12.43, 11.563, 2.883], [3.395, 0.942, 11.206], [1.77, 8.453, 4.923], [0.927, 1.01, 0.942], [5.446, 12.206, 1.309], [3.965, 9.081, 9.402], [3.912, 3.242, 2.218], [8.118, 8.809, 8.262], [8.626, 6.64, 9.043], [7.901, 3.521, 7.917], [5.616, 8.209, 10.926]], "Si": [[0.277, 3.155, 7.987], [1.405, 10.03, 1.291], [11.541, 13.066, 9.867], [7.734, 0.234, 8.351], [6.389, 9.839, 6.012], [11.603, 7.483, 1.608], [7.72, 7.254, 2.935], [8.081, 4.326, 5.044], [0.787, 2.266, 5.928], [5.883, 2.69, 10.174], [10.238, 12.589, 11.754], [10.714, 10.305, 12.283], [9.387, 6.082, 4.072], [3.27, 5.13, 7.703], [11.934, 5.929, 10.888], [5.258, 8.366, 9.485], [12.983, 1.285, 0.028], [2.463, 3.263, 8.87], [10.907, 8.138, 7.431], [8.219, 8.754, 1.233], [4.118, 0.355, 3.421], [11.961, 3.475, 2.527], [4.253, 7.83, 3.925], [10.407, 9.628, 1.387], [5.182, 2.155, 6.459], [6.008, 12.387, 11.258], [4.542, 0.783, 10.263], [8.561, 7.502, 12.462], [8.201, 11.167, 5.476], [5.095, 6.168, 8.691], [6.843, 3.373, 3.329], [4.006, 4.117, 5.745], [11.557, 5.646, 3.338], [0.419, 10.674, 6.091], [3.212, 10.125, 13.016], [1.897, 3.96, 4.709], [12.327, 3.515, 0.257], [0.612, 12.611, 10.26], [4.94, 4.316, 2.282], [10.052, 4.185, 0.133], [0.161, 5.616, 5.043], [12.117, 2.167, 9.662], [1.753, 6.2, 0.624], [9.891, 3.074, 5.948], [0.578, 7.784, 4.351], [6.052, 1.333, 4.354], [7.346, 6.149, 6.263], [10.612, 11.211, 8.811], [9.954, 0.136, 3.766], [7.702, 2.017, 11.402], [0.478, 2.447, 3.663], [10.427, 0.753, 5.954], [10.624, 6.449, 12.894], [0.502, 4.994, 12.18], [8.166, 13.082, 10.651], [8.455, 3.023, 1.621], [12.07, 8.991, 5.491], [11.041, 11.745, 2.354], [0.668, 7.88, 1.937], [10.993, 0.227, 0.634], [3.658, 1.26, 8.125], [5.55, 4.965, 10.614], [12.666, 5.272, 7.317], [6.414, 7.804, 4.847], [0.627, 1.54, 11.124], [9.243, 9.129, 10.947], [7.682, 12.859, 3.987], [9.189, 6.533, 7.656], [2.005, 9.748, 7.577], [6.441, 12.715, 0.331], [10.458, 4.586, 7.645], [9.37, 12.297, 7.166], [6.914, 1.801, 0.352], [10.785, 4.063, 9.903], [9.007, 3.88, 11.321], [6.884, 2.436, 8.072], [10.289, 1.818, 2.241], [2.013, 3.401, 11.196], [1.114, 8.471, 9.336], [7.438, 5.53, 11.861], [6.826, 9.532, 8.258], [12.507, 7.094, 8.847]]}}, "run_times": ["melt and quenches on learned NEPs in LAMMPS, and an anneal on PET-MAD-S 1.6, 6 runs (144 to 145 atoms): 8,584 to 8,764 s each on 4 vCPUs (AMD EPYC).", "r²SCAN+rVV10 relaxation in VASP, 6 runs (144 to 145 atoms): 490 to 1,137 s each on 16 vCPUs (AMD EPYC, Intel Xeon).", "r²SCAN response to a field in VASP, 3 runs (144 atoms): 1,142 to 1,513 s each on 16 vCPUs (AMD EPYC, Intel Xeon).", "r²SCAN+rVV10 force constants in VASP, 3 runs (144 atoms): 634 to 796 s each on 16 vCPUs (AMD EPYC, Intel Xeon).", "r²SCAN+rVV10 elastic constants in VASP, 6 runs (144 to 145 atoms): 654 to 1,147 s each on 16 vCPUs (AMD EPYC, Intel Xeon).", "HSE06 levels in VASP, 4 runs (144 atoms): 74 to 384 s each on 16 vCPUs (AMD EPYC).", "r²SCAN optical spectrum in VASP, 4 runs (144 atoms): 273 to 759 s each on 16 vCPUs (AMD EPYC, Intel Xeon).", "r²SCAN response to a field in VASP, with no result: 70 s on 16 vCPUs (AMD EPYC).", "r²SCAN response to a field in VASP (again, by damped steps, as the Born charges had missed their sum rule) (144 atoms): 2,823 s on 16 vCPUs (Intel Xeon)."]}